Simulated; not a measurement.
{"formula": "La2TiPdAs2O2", "space_group": "P-4m2", "property": "elastic stiffness", "method": {"name": "r²SCAN, from the stresses under strains of about 1% with the atoms relaxed, at 0 K", "program": "dft", "known_error": "In our tests of r²SCAN on semiconductors and insulators without moments, the bulk modulus was typically 6% from the measured one (167 crystals), and the shear modulus 4%, mostly too high (57). The strained cells have tetrahedra with Blöchl's correction."}, "notes": ["The constants are the independent ones, in Voigt's notation, with x along a and y in the plane of a and b.", "The first three moduli are a polycrystal's, as Hill's means of Reuss's and Voigt's bounds, and they give the sound speeds and the Debye temperature. The hydrostatic bulk modulus is a single crystal's, in the limit of zero pressure. The minimum conductivity is Cahill's estimate of what vibrations alone would carry in the same solid fully disordered, at high temperature, and isn't the crystal's.", "An elastically stable crystal can still have unstable vibrations."], "caution": "The crystal's structure or ground state is in some doubt; see the notes after the results.", "structure": {"cell": {"a": 4.114, "c": 9.058}, "sites": [["La", "2g", 0, 0.5, 0.3671], ["Ti", "1a", 0, 0, 0], ["Pd", "1b", 0.5, 0.5, 0], ["As", "2g", 0, 0.5, 0.8351], ["O", "1c", 0.5, 0.5, 0.5], ["O", "1d", 0, 0, 0.5]], "relaxed_in": "r²SCAN", "starting_structure": "a calculated one from the Open Quantum Materials Database"}, "values": {"bulk_modulus_GPa": 87.4, "shear_modulus_GPa": 40.5, "young_modulus_GPa": 105, "poisson_ratio": 0.3, "elastically_stable": true, "elastic_constants_GPa": {"C11": 167, "C12": 61.8, "C13": 61.0, "C33": 105, "C44": 32.9, "C66": 59.7}, "density_g_per_cm3": 6.65, "hydrostatic_bulk_modulus_GPa": 85.1, "bulk_modulus_bounds_GPa": [85.1, 89.6], "shear_modulus_bounds_GPa": [38.8, 42.1], "universal_anisotropy_index": 0.48, "bulk_over_shear_modulus": 2.16, "young_moduli_along_x_y_z_GPa": [126, 126, 72.5], "linear_compressibilities_along_x_y_z_per_TPa": [2.65, 2.65, 6.44], "longitudinal_sound_speed_km_per_s": 4.61, "transverse_sound_speed_km_per_s": 2.47, "mean_sound_speed_km_per_s": 2.76, "debye_temperature_K": 306, "minimum_lattice_thermal_conductivity_W_per_m_K": 0.74}, "ground_state": {"method": "r²SCAN", "program": "dft", "energy_above_hull_meV_per_atom": 0, "magnetic_order": "none"}, "notes_on_the_results": {"notes": ["The remaining notes are on the crystal's structure and ground state.", "In r²SCAN, a gap as narrow as this crystal's is often half the real one, or less."]}, "run_times": {"this_property": ["r²SCAN relaxation in a fixed cell for the elastic constants, 4 runs (8 atoms, 2,312 k-points): from 43 s (3 steps) to 91 s (5 steps) on 16 vCPUs (AMD EPYC), summing to 4.4 min."]}}